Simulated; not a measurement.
{"formula": "TiF4", "space_group": "Pnma", "property": "lattice thermal conductivity", "of": {"temperature_K": 300}, "method": {"name": "the phonons' Boltzmann equation with three-phonon, four-phonon and isotope scattering, and wave-like tunnelling between branches, on forces from r²SCAN+rVV10", "program": "The DFT code, phono3py 4.13 and FourPhonon 1.3, with our own scripts for the force constants", "known_error": "In our tests near 300 K, some in PBEsol, crystals that were too anharmonic for this method or had imaginary modes came out at 0.3 to 4 times the measured value."}, "notes": ["An element's sites are numbered in the order in which the structure lists them.", "Wavevectors q are in the reciprocal axes of the conventional cell.", "The remaining notes are on the crystal's structure and ground state.", "A real form can lie above another if it is made at high pressure or temperature. DFT can also misrank two forms, as r²SCAN puts rutile above anatase, and hcp Co above bcc.", "The gap of a halide in r²SCAN+rVV10 is typically 25 to 35% too narrow, by our tests."], "caution": "Some of these results are doubtful; see the notes after them.", "structure": {"cell": {"a": 22.131, "b": 3.859, "c": 9.401}, "sites": [["Ti", "4c", 0.0732, 0.25, 0.1434], ["Ti", "4c", 0.0983, 0.25, 0.5522], ["Ti", "4c", 0.2366, 0.25, 0.297], ["F", "4c", 0.0242, 0.25, 0.6169], ["F", "4c", 0.0694, 0.25, 0.3549], ["F", "4c", 0.0895, 0.25, 0.9633], ["F", "4c", 0.1386, 0.25, 0.7114], ["F", "4c", 0.1606, 0.25, 0.1847], ["F", "4c", 0.1769, 0.25, 0.4511], ["F", "4c", 0.2715, 0.25, 0.7992], ["F", "4c", 0.2753, 0.25, 0.1348], ["F", "4c", 0.296, 0.25, 0.4189], ["F", "4c", 0.3997, 0.25, 0.0345], ["F", "4c", 0.4218, 0.25, 0.6605], ["F", "4c", 0.4943, 0.25, 0.365]], "relaxed_in": "r²SCAN+rVV10", "starting_structure": "a calculated one from the Materials Project"}, "values": {"conductivity_W_per_m_K": null}, "ground_state": {"method": "r²SCAN+rVV10", "program": "dft", "energy_above_hull_meV_per_atom": 9, "magnetic_order": "none"}, "notes_on_the_results": {"notes": ["The conductivity isn't settled, since at 300 K the calculated widths of its phonons are on average 12.9% of their frequencies, and we trust this perturbation theory only up to 8%. Without four-phonon scattering, whose calculated rates are unsure once they are so high, the mean width would be 6.8%. The fitted force constants give no imaginary phonon.", "The mesh of phonons is too coarse for it. Much of the heat would pass by tunnelling between modes, which this method overestimates in a crystal of weakly bound layers, chains or molecules. The solution itself came to 1.42 W/(m K), as a mean over directions. That and the figures below may be far off, and count as no values. In our tests, crystals that were too anharmonic mostly came out at 0.4 to 0.9 times their measured conductivities, but CuI at 4 times. The force constants were fitted to the forces in 36 randomly displaced supercells, with Born charges found by perturbation theory with r²SCAN.", "By direction, the solution came to 0.72 W/(m K) along a, 2.91 along b and 0.64 along c. The lowest isn't settled, since much of it is tunnelling between modes, which this method overestimates across weakly bound layers or chains. The middle principal value, 0.72, may be too high, since 74% of it is tunnelling between modes, which this method overestimates across weakly bound chains or molecules.", "The heat capacity is 2.49 MJ/(m³ K). In displacements as large as classical thermal motion's, the cubic forces are 19% of the harmonic ones. The strongest bonds set that figure, which says little of a loosely held atom. Over all the modes, most of which carry little heat, the phonons' widths are on average 12.9% of their frequencies, and would be 6.8% without four-phonon scattering. Four-phonon collisions make 27% of the scattering of those that carry the heat.", "Half of the heat is carried by phonons below 220 cm⁻¹, and nine tenths below 443, in a spectrum that reaches 837. Half is carried by free paths of over 1.3 nm, in modes that hold 4.7% of the heat capacity. Half is carried by phonons that are faster than 3.7 km/s, and half by those that live longer than 0.27 ps. These medians follow whichever modes still carry the heat, so more scattering can raise them.", "By frequency, in steps of 100 cm⁻¹ from zero, the shares of the heat are 29, 5, 32, 21, 4 and 6%, with 3% above 600. By branch, counted from the lowest at each wavevector, the first 6 carry 4, 5, 5, 2, 2 and 1%, and the other 174 together 81%.", "These are the 8 modes with the largest shares of the heat on this mesh of 63 wavevectors, each with its number of equivalent wavevectors, its frequency, speed and lifetime, and their joint share: branch 2 at q = (1/3, 0, 0), ×2, 13 cm⁻¹, 2.5 km/s, 34 ps, 3.0%; branch 3 at q = (1/3, 0, 1/3), ×4, 25 cm⁻¹, 1.7 km/s, 5.0 ps, 1.3%; branch 117 at q = (1/3, 2/7, 1/3), ×8, 340 cm⁻¹, 7.8 km/s, 0.23 ps, 1.2%; branch 5 at q = (1/3, 0, 0), ×2, 25 cm⁻¹, 2.3 km/s, 8.7 ps, 1.1%; branch 3 at q = (0, 0, 1/3), ×2, 23 cm⁻¹, 1.9 km/s, 5.7 ps, 1.1%; branch 118 at q = (1/3, 2/7, 1/3), ×8, 341 cm⁻¹, 7.7 km/s, 0.21 ps, 1.1%; branch 120 at q = (1/3, 2/7, 1/3), ×8, 342 cm⁻¹, 7.3 km/s, 0.24 ps, 1.1%; branch 119 at q = (1/3, 2/7, 1/3), ×8, 341 cm⁻¹, 7.3 km/s, 0.22 ps, 1.0%. The modes nearest Γ also stand for the longer waves that the mesh misses, so their shares, and those of the lowest frequencies, depend on the mesh. The four-phonon rates are sampled at random, so the lifetime and share of a mode that is scattered mostly that way can be far off.", "It would be 29% higher without four-phonon scattering, 1% higher with one isotope of each element, and 1% lower by relaxation times, which treat every collision as resisting the flow. Tunnelling between modes gives 49% of it, or 0.69 W/(m K), which is left out of the shares of the heat above. In grains of 100 nm, whose walls scatter every phonon, it is 1.40 W/(m K), or 99% as much. That includes 0.69 W/(m K) of tunnelling, which was calculated again with the walls' scattering added to the modes' widths. Of the heat in those grains, tunnelling aside, half is carried below 221 cm⁻¹ and nine tenths below 443, and the lowest three branches carry 13%. Tunnelling isn't calculated again for the mean values without four-phonon scattering and with one isotope of each element, but is held at 0.69 W/(m K).", "By the fitted force constants, the lowest optical mode at Γ is 23 cm⁻¹, moving the atoms mostly along c, with 61% of its kinetic energy on F and 39% on Ti (13% on Ti3 and 13% on Ti2); and the lowest mode of the waves that double the cell, at q = (1/2, 0, 0), is 14 cm⁻¹, moving the atoms mostly along c, with 61% of its kinetic energy on F and 39% on Ti (13% on Ti2 and 13% on Ti1). Under 40 cm⁻¹ the fit can be off by tens of cm⁻¹, and can hide a weak instability. A mode can be low because its atoms are heavy, so these shares needn't show which atom is held most loosely.", "At 300 K its phonons are strongly damped. Heat then also shifts their frequencies, which is left out, and can change the value by a third or more.", "In its harmonic spectrum, by frozen waves, a mode at Γ or on the zone's boundary is too soft, beside the calculation's noise, to be sure of its frequency or that it's real.", "The remaining notes are on the crystal's structure and ground state.", "The crystal lies 9 meV per atom above another structure of this formula, one from our own calculations in space group P-42_1m."]}, "run_times": {"this_property": ["Drawing of randomly displaced supercells: 5 s on 4 vCPUs (AMD EPYC).", "r²SCAN+rVV10 single point, 40 runs: from 22 s (240 atoms, 1 k-point) to 81 s (240 atoms, 4 k-points) on 16 vCPUs, summing to 30 min.", "r²SCAN DFPT permittivity and Born charges with their ground state (60 atoms, 12 k-points, further k-points of its own for the field's response): 75 s on 16 vCPUs (AMD EPYC).", "phono3py and FourPhonon, phonon Boltzmann transport with three-phonon scattering and randomly sampled four-phonon processes, after a fit of force constants to given forces (60 atoms, 63 three-phonon q-points): 25 min on 16 vCPUs (AMD EPYC).", "Together these used 15 vCPU-hours."]}}